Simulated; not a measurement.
{"formula": "Cu2MgO4", "space_group": "I4_1/a", "property": "electronic permittivity and Born charges", "method": {"name": "HSE06 perturbation theory, with the ions held, on the structure from r²SCAN", "program": "dft", "known_error": "In our tests of HSE06 on 19 crystals without moments, the electronic permittivity was typically 2% from the measured one, and at worst 35% too low."}, "notes": ["The indices and the reflectance, at normal incidence, hold well below the gap and above the vibrations, and the polarisability is by Clausius and Mossotti's relation. A single permittivity is a mean over directions, and the single index and the reflectance follow from the mean electronic permittivity. The principal indices are listed lowest first, and the birefringence is their spread.", "Tensors have x along a and y in the plane of a and b, and a Born tensor is that of the atom at its site's listed position, with a row for each direction of the field.", "The structure's stability wasn't tested in HSE06.", "The remaining notes are on the crystal's structure and ground state.", "In our tests on oxides and fluorides of Cu or Ag that is beyond divalent, the gap in r²SCAN was typically 45 to 65% narrower than HSE06's, which may itself be too wide."], "caution": "Some of these results are doubtful; see the notes after them.", "structure": {"origin_choice": 2, "cell": {"a": 5.369, "c": 9.312}, "sites": [["Cu", "8c", 0, 0, 0], ["Mg", "4b", 0, 0.25, 0.625], ["O", "16f", 0.1568, 0.0468, 0.8272]], "relaxed_in": "r²SCAN", "starting_structure": "a calculated one from the Materials Project"}, "values": {"electronic_permittivity": 7.12, "refractive_index": 2.67, "principal_refractive_indices": [2.457, 2.457, 3.049], "birefringence": 0.592, "reflectance_below_the_gap": 0.207, "electronic_polarisability_Å3_per_formula_unit": 10.8, "electronic_permittivity_tensor": [[6.04, 0, 0], [0, 6.04, 0], [0, 0, 9.3]], "born_charges_e": [{"site": "Cu", "mean": 1.92, "tensor": [[2.48, 0.48, -0.2], [0.47, 0.99, 0.53], [0.64, 0.12, 2.29]]}, {"site": "Mg", "mean": 2.4, "tensor": [[2.44, -0.11, 0], [0.11, 2.44, 0], [0, 0, 2.33]]}, {"site": "O", "mean": -1.56, "tensor": [[-1.31, 0.33, 0.67], [0.28, -1.64, -0.73], [0.46, -0.52, -1.73]]}]}, "ground_state": {"method": "r²SCAN", "program": "dft", "energy_above_hull_meV_per_atom": 11, "magnetic_order": "none"}, "notes_on_the_results": {"notes": ["Where the gap without exact exchange is narrow or closed, as it is here, HSE06's electronic permittivity can be far off.", "The remaining notes are on the crystal's structure and ground state.", "The crystal's relaxation moved far from the starting structure."]}, "run_times": {"this_property": ["HSE06 single point (14 atoms, 4×4×4 k-mesh): 43 s on 16 vCPUs (Intel Xeon).", "HSE06 DFPT permittivity and Born charges with their ground state (14 atoms, 4×4×4 k-mesh, 6×6×6 k-mesh for the field's response in a reduced basis, 3×3×3 k-mesh for the exact exchange in that response): 15 min on 16 vCPUs (Intel Xeon).", "Together these used 4.3 vCPU-hours."]}}